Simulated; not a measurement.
{"formula": "Rh3Ga", "space_group": "Pmmn", "property": "band gap", "method": {"name": "HSE06, without phonons or spin–orbit coupling", "program": "dft", "known_error": "In our tests HSE06 closed several narrow gaps, of up to 0.3 eV, and an optical one of 0.75 eV. A zero can also be false where the real crystal has a lower symmetry."}, "structure": {"origin_choice": 2, "cell": {"a": 4.398, "b": 5.461, "c": 4.591}, "sites": [["Rh", "2a", 0.25, 0.25, 0.167], ["Rh", "4e", 0.25, 0.5019, 0.6705], ["Ga", "2b", 0.25, 0.75, 0.1696]], "relaxed_in": "r²SCAN", "starting_structure": "a calculated one from the Alexandria database"}, "values": {"band_gap_eV": 0.0}, "ground_state": {"method": "r²SCAN", "program": "dft", "energy_above_hull_meV_per_atom": 54, "band_gap_eV": 0.0, "magnetic_order": "none"}, "notes_on_the_results": {"notes": ["The remaining notes are on the crystal's structure and ground state.", "Another structure of this formula, one from the Materials Project in space group I4/mmm, lies 39 meV per atom below the crystal."]}, "run_times": {"this_property": ["HSE06 single point with band energies (8 atoms, 180 k-points, bands at 16 k-points): 43 s on 16 vCPUs (Intel Xeon)."]}}